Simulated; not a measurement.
{"formula": "La2BiSb", "space_group": "R-3m", "property": "electron–phonon coupling and superconductivity", "method": {"name": "An attempt at harmonic phonons and their coupling to the electrons by linear response in r²SCAN, without spin–orbit coupling, and then at the isotropic Eliashberg equations, with an assumed μ* of 0.13, the conventional value (arXiv:cond-mat/9604124), which we take at the phonons' root mean square energy", "program": "dft"}, "notes": ["Spin–orbit coupling is left out, which may matter with Bi.", "The second relaxation and the linear response have no dispersion forces."], "caution": "Some of these results are doubtful; see the notes after them.", "structure": {"cell": {"a": 4.651, "c": 22.792}, "sites": [["La", "6c", 0, 0, 0.2486], ["Bi", "3a", 0, 0, 0], ["Sb", "3b", 0, 0, 0.5]], "relaxed_in": "r²SCAN+rVV10", "starting_structure": "a calculated one from the Alexandria database"}, "values": {"electron_phonon_coupling_lambda": null, "superconducting_temperature_K": null}, "ground_state": {"method": "r²SCAN+rVV10", "program": "dft", "energy_above_hull_meV_per_atom": 0, "magnetic_order": "none"}, "notes_on_the_results": {"notes": ["No value is given. It is a semimetal or a poor metal, with a plasma energy of 0.8 eV in r²SCAN, whose few carriers depend too much on the functional and the mesh.", "The run's numbers follow all the same. They may be far off.", "The DFT code relaxed the crystal again in r²SCAN, where its volume is 1.6% larger. Linear response gave its harmonic phonons and their coupling to the electrons, on a mesh that stands for a supercell 13 Å wide. The electrons' smearing of 0.4 eV, with which the phonons were calculated, can hide a weak charge-density wave. For the sums over the Fermi surface, the phonons and their coupling were interpolated onto a much denser mesh.", "Coupling: λ = 0.07, with 0.07 states per eV per atom at r²SCAN's Fermi level. The density of states is averaged over much less than 0.1 eV, and a mean over that range differs from it. The phonons that couple have a logarithmic mean of 11.8 meV and a root mean square of 13.6 meV, so λ⟨ω²⟩ = 12 meV². That product goes inversely as the mass of the atoms that move, so it weighs light atoms most, and compares the strength of scattering only between crystals of like masses. The highest phonon is 19.3 meV.", "Phonons under 14.4 meV give half of λ. By wavevector, the 3% of the zone that couples most strongly gives half. The three lowest of the 12 branches give 21%. By the atoms that move, La gives 0.03, Bi gives 0.01 and Sb gives 0.02.", "Transition: the isotropic Eliashberg equations give none down to 0.1 K with an assumed repulsion of μ* = 0.13, or even 0.10.", "The coupling makes the electrons 1 + λ = 1.07 times as heavy, and with that their heat capacity over the temperature is γ = 0.68 mJ/(mol K²) per formula unit. The bands alone give a plasma energy of E = 0.8 eV and a Fermi speed of v = 0.37 × 10⁶ m/s, in the mean over directions. With no isotropic transition, no gap, penetration depth or coherence length is given.", "With an eighth of the points on the mesh for the Fermi surface, λ comes out 7% lower. That is usually mostly the coarser mesh's own error, and no error bar. The full mesh's density of states is within 3% of the converged one. The phonons' own mesh wasn't refined. At q = (0, 0, 1.5) and q = (0.5, 0, 0.5) in the reciprocal axes of the cell that is given, where a distortion would double the primitive cell, the phonons are merely interpolated, so an instability there could be missed.", "The remaining notes are on the crystal's structure and ground state.", "Spin–orbit coupling takes the ground state's density of states at the Fermi level from 0.08 to 0.14 per eV per atom."], "on_the_method": {"known_error": "In our tests on 39 superconductors it gave 0.3 to 5.5 times the measured transition temperature, and typically 1.3 times, on 20 its λ was typically 1.5 times the value inferred from experiment, and a few metals that hardly superconduct, or don't, got transitions of up to 12 K. Those runs had passed the checks that this one failed."}}, "run_times": {"this_property": ["r²SCAN single point (4 atoms, 64 k-points): 6 s on 4 vCPUs (Intel Xeon).", "r²SCAN relaxation (4 atoms, 256 k-points, 5 steps): 16 s on 4 vCPUs (Intel Xeon).", "r²SCAN relaxation (4 atoms, 1,372 k-points, 2 steps): 22 s on 16 vCPUs (Intel Xeon).", "r²SCAN DFPT electron–phonon coupling with its ground state, Boltzmann resistivity and Eliashberg equations (4 atoms, 432 k-points, 16-point q-mesh, 3,456-point fine k- and q-mesh): 22 min on 60 vCPUs (Intel Xeon).", "Together these used 22 vCPU-hours."]}}